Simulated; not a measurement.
{"material": "amorphous P₀.₆Ti₀.₄O₂.₃ on 4H-SiC", "family": "amorphous insulators on GaN and silicon carbide", "design": {"channel": "4H-SiC", "host": "P", "guest": "Ti", "share": 0.4, "nitrogen": 0}, "what": "one cell of amorphous P₀.₆Ti₀.₄O₂.₃", "formula": "Ti13O76P20", "method": "Quenched from the melt with the learned potential PET-MAD, which also gave the vibrations, and relaxed with its cell in r²SCAN (our DFT code). The gap with vibrations is from one snapshot, so its difference from the gap at rest is noisy. A gap is at Γ. It passes over one filled level for every 20 anions, and up to as many empty ones that are spread over fewer than ten atoms. The optical permittivity is from r²SCAN in VASP.", "check_against_measurements": {"summary": "Barriers for holes were compared with 18 photoemission values from three groups, mostly of simple oxides on GaN. A change of insulator within one group's values was 0.63 eV off, against 1.03 eV for predicting no change, but among the metal oxides alone it was hardly better than predicting no change. Barriers for electrons failed the same check (1.6 eV off, no better than no change), and oxynitrides, the interface's own dipole and the other properties are unchecked.", "properties": {"barrier for holes": {"bar": "missed, with an error in a change of 0.63 eV, where 0.5 was allowed and predicting no change gives 1.03", "least_change_taken_as_resolved": "0.65 eV"}}, "failed": {"barrier for electrons": "an error in a change of 1.63 eV, against a bar of 0.50 and 1.60 for predicting no change"}}, "caveats": ["The hybrid's gaps of these glasses can miss those of real films by about 2 eV either way. Silica's is 9.9 eV against a measured 8.9 (Afanas'ev and Stesmans, 2000), and MgO's barriers on GaN are 2.3 eV for holes and 0.1 for electrons, against a measured 1.2 and 2.8 (Supardan and colleagues, 2019)."], "caution": "Some of these results are doubtful; see the notes after them.", "quench_ps": 13.8, "partly_crystallised": false, "density_g_cm3": 2.412, "optical_permittivity_zz": 2.634, "gap_ev": {"r2scan": 3.068, "hse06": 4.336, "dielectric_dependent_pbe0": 6.417, "dielectric_dependent_pbe0_with_vibrations": 6.384}, "cations": {"P": {"anions_around": 4.0, "median_bond_angstrom": 1.532}, "Ti": {"anions_around": 5.231, "median_bond_angstrom": 1.913}}, "largest_force_left_ev_angstrom": 0.03, "structure_from_learned_potential": {"lattice_angstrom": [[12.278, 0.0, 0.0], [0.0, 12.278, 0.0], [0.0, 0.0, 12.278]], "sites_fractional": [["P", 0.842, 0.8768, 0.7002], ["O", 0.8668, 0.6273, 0.8299], ["O", 0.2147, 0.9323, 0.3886], ["O", 0.9883, 0.2008, 0.4519], ["Ti", 0.6395, 0.0053, 0.7533], ["O", 0.0247, 0.1391, 0.6678], ["O", 0.5556, 0.8453, 0.269], ["Ti", 0.1542, 0.9148, 0.9094], ["O", 0.178, 0.591, 0.0182], ["O", 0.1533, 0.749, 0.5528], ["O", 0.5317, 0.671, 0.9444], ["O", 0.8278, 0.2893, 0.0339], ["O", 0.6637, 0.0758, 0.6224], ["Ti", 0.8365, 0.3253, 0.6896], ["O", 0.0607, 0.6316, 0.7023], ["P", 0.0901, 0.2367, 0.3908], ["O", 0.9255, 0.1214, 0.8472], ["O", 0.3256, 0.1921, 0.0778], ["O", 0.8679, 0.8898, 0.2171], ["O", 0.6387, 0.5108, 0.6918], ["O", 0.6749, 0.4781, 0.4872], ["O", 0.6177, 0.4404, 0.0798], ["O", 0.5425, 0.4221, 0.8511], ["O", 0.1029, 0.2096, 0.0707], ["P", 0.8068, 0.942, 0.1217], ["O", 0.098, 0.8331, 0.7949], ["P", 0.0879, 0.2952, 0.1565], ["O", 0.6505, 0.2085, 0.4638], ["O", 0.0474, 0.2397, 0.2634], ["O", 0.536, 0.1299, 0.791], ["O", 0.1814, 0.7965, 0.0033], ["O", 0.7838, 0.635, 0.0231], ["P", 0.6489, 0.4455, 0.7956], ["Ti", 0.9887, 0.7366, 0.7872], ["O", 0.7156, 0.3402, 0.778], ["P", 0.4845, 0.7492, 0.0192], ["P", 0.0114, 0.1853, 0.7826], ["O", 0.2613, 0.5952, 0.6597], ["O", 0.7634, 0.6438, 0.5922], ["O", 0.2139, 0.3618, 0.9665], ["O", 0.8515, 0.0503, 0.08], ["P", 0.5814, 0.7215, 0.321], ["O", 0.8976, 0.4754, 0.9704], ["O", 0.3024, 0.9302, 0.8198], ["Ti", 0.2215, 0.2217, 0.9559], ["P", 0.1098, 0.6945, 0.0222], ["O", 0.3533, 0.2053, 0.8615], ["O", 0.7335, 0.0275, 0.8562], ["O", 0.6847, 0.9667, 0.1672], ["P", 0.7273, 0.5316, 0.5798], ["P", 0.8766, 0.3897, 0.0715], ["O", 0.4388, 0.0375, 0.9422], ["P", 0.4139, 0.928, 0.8677], ["O", 0.2447, 0.0204, 0.2096], ["O", 0.3922, 0.4456, 0.0487], ["P", 0.1712, 0.0268, 0.4692], ["O", 0.8826, 0.874, 0.8227], ["O", 0.5793, 0.8311, 0.0657], ["O", 0.0567, 0.7052, 0.1375], ["O", 0.2876, 0.5594, 0.2011], ["Ti", 0.8768, 0.9978, 0.9271], ["Ti", 0.5222, 0.3859, 0.0036], ["O", 0.9972, 0.38, 0.1191], ["O", 0.0811, 0.8965, 0.2386], ["O", 0.2297, 0.0308, 0.9882], ["O", 0.6475, 0.7358, 0.4172], ["O", 0.4185, 0.7145, 0.1165], ["Ti", 0.2554, 0.468, 0.0788], ["P", 0.2009, 0.9169, 0.2612], ["O", 0.1662, 0.1294, 0.3878], ["O", 0.4645, 0.6765, 0.3312], ["O", 0.8867, 0.979, 0.6463], ["O", 0.0192, 0.6913, 0.9395], ["O", 0.7145, 0.5103, 0.8856], ["Ti", 0.3359, 0.6807, 0.2506], ["O", 0.9057, 0.7778, 0.6599], ["P", 0.7208, 0.1412, 0.5305], ["P", 0.1555, 0.6309, 0.6224], ["O", 0.5243, 0.2258, 0.9744], ["P", 0.8203, 0.5685, 0.9239], ["O", 0.2342, 0.6786, 0.3746], ["P", 0.1328, 0.6858, 0.4413], ["O", 0.4082, 0.8409, 0.9625], ["O", 0.1203, 0.1872, 0.8412], ["O", 0.4792, 0.9919, 0.1521], ["O", 0.2417, 0.0384, 0.5628], ["Ti", 0.9744, 0.7756, 0.2418], ["O", 0.2729, 0.823, 0.2268], ["O", 0.634, 0.6582, 0.2231], ["Ti", 0.3337, 0.0536, 0.088], ["O", 0.823, 0.4592, 0.1613], ["O", 0.1476, 0.3356, 0.4199], ["O", 0.862, 0.6741, 0.2329], ["O", 0.8142, 0.2074, 0.602], ["O", 0.964, 0.3029, 0.7684], ["O", 0.5118, 0.9136, 0.7965], ["O", 0.8266, 0.4516, 0.6245], ["P", 0.5698, 0.9117, 0.1639], ["O", 0.1849, 0.3682, 0.1791], ["O", 0.0494, 0.9965, 0.4876], ["P", 0.4661, 0.1611, 0.8862], ["O", 0.0344, 0.7271, 0.3776], ["O", 0.8057, 0.0663, 0.4721], ["O", 0.1096, 0.5764, 0.507], ["Ti", 0.7595, 0.5967, 0.1679], ["O", 0.8048, 0.8721, 0.0204], ["O", 0.7181, 0.8772, 0.6984], ["Ti", 0.94, 0.0838, 0.5468], ["O", 0.0229, 0.9619, 0.9504]]}, "structure_after_r2scan": {"lattice_angstrom": [[11.814, -0.0, -0.755], [-0.0, 12.078, 0.061], [-0.755, 0.061, 11.908]], "sites_fractional": [["P", 0.8254, 0.8755, 0.6788], ["O", 0.8476, 0.6325, 0.8119], ["O", 0.2216, 0.9424, 0.415], ["O", 0.9652, 0.205, 0.4293], ["Ti", 0.6204, 0.0088, 0.7269], ["O", 0.0039, 0.1547, 0.6563], ["O", 0.6339, 0.861, 0.2898], ["Ti", 0.1647, 0.9115, 0.9017], ["O", 0.2128, 0.5894, 0.0263], ["O", 0.1971, 0.724, 0.5795], ["O", 0.5263, 0.6518, 0.9827], ["O", 0.7493, 0.3166, 0.0282], ["O", 0.6277, 0.0861, 0.5915], ["Ti", 0.797, 0.3448, 0.6766], ["O", 0.0523, 0.6208, 0.6899], ["P", 0.0723, 0.2434, 0.3813], ["O", 0.9124, 0.1423, 0.8367], ["O", 0.3507, 0.1915, 0.0953], ["O", 0.8853, 0.8795, 0.2131], ["O", 0.5509, 0.4693, 0.6767], ["O", 0.5808, 0.507, 0.4691], ["O", 0.6463, 0.4804, 0.1075], ["O", 0.5244, 0.4057, 0.8758], ["O", 0.1293, 0.2, 0.0786], ["P", 0.832, 0.9468, 0.1129], ["O", 0.096, 0.8225, 0.787], ["P", 0.0785, 0.2919, 0.1384], ["O", 0.602, 0.2108, 0.4162], ["O", 0.0287, 0.2484, 0.2451], ["O", 0.5287, 0.1347, 0.7856], ["O", 0.19, 0.7963, 0.0095], ["O", 0.7805, 0.6389, 0.0091], ["P", 0.6065, 0.4357, 0.7933], ["Ti", 0.9812, 0.7261, 0.773], ["O", 0.694, 0.3423, 0.7832], ["P", 0.4882, 0.7474, 0.0402], ["P", 0.9963, 0.205, 0.7726], ["O", 0.264, 0.5719, 0.7346], ["O", 0.6401, 0.6524, 0.6314], ["O", 0.2345, 0.3647, 0.9754], ["O", 0.8864, 0.0525, 0.0737], ["P", 0.643, 0.7313, 0.3409], ["O", 0.863, 0.4652, 0.9401], ["O", 0.2965, 0.9359, 0.8096], ["Ti", 0.2351, 0.2218, 0.9609], ["P", 0.1275, 0.6857, 0.024], ["O", 0.3562, 0.2025, 0.8677], ["O", 0.7305, 0.0314, 0.8326], ["O", 0.7107, 0.9882, 0.15], ["P", 0.6292, 0.5428, 0.5816], ["P", 0.8515, 0.3876, 0.0502], ["O", 0.4575, 0.0293, 0.9438], ["P", 0.4173, 0.9253, 0.8628], ["O", 0.2723, 0.013, 0.2318], ["O", 0.4303, 0.41, 0.0799], ["P", 0.1635, 0.0384, 0.4796], ["O", 0.8764, 0.871, 0.8073], ["O", 0.5949, 0.8307, 0.0789], ["O", 0.0776, 0.6878, 0.1373], ["O", 0.3404, 0.5482, 0.2219], ["Ti", 0.8814, 0.0013, 0.9109], ["Ti", 0.5592, 0.3725, 0.0339], ["O", 0.9669, 0.3226, 0.054], ["O", 0.0976, 0.8917, 0.2363], ["O", 0.2467, 0.0282, 0.9929], ["O", 0.7345, 0.7297, 0.4335], ["O", 0.4232, 0.7383, 0.1404], ["Ti", 0.2817, 0.4622, 0.0973], ["P", 0.2184, 0.9141, 0.2847], ["O", 0.1531, 0.1358, 0.3857], ["O", 0.5178, 0.7107, 0.3611], ["O", 0.875, 0.9779, 0.6271], ["O", 0.0318, 0.6712, 0.9289], ["O", 0.6736, 0.5373, 0.8514], ["Ti", 0.376, 0.6779, 0.2859], ["O", 0.8803, 0.7708, 0.6392], ["P", 0.6815, 0.153, 0.4996], ["P", 0.171, 0.6104, 0.653], ["O", 0.5473, 0.2129, 0.9885], ["P", 0.7953, 0.576, 0.9022], ["O", 0.2903, 0.6426, 0.413], ["P", 0.1817, 0.6577, 0.4632], ["O", 0.4137, 0.8317, 0.9548], ["O", 0.1143, 0.2091, 0.8382], ["O", 0.5036, 0.9909, 0.1722], ["O", 0.2304, 0.0641, 0.5863], ["Ti", 0.9953, 0.754, 0.2437], ["O", 0.2939, 0.8131, 0.2812], ["O", 0.658, 0.6642, 0.2339], ["Ti", 0.3522, 0.0511, 0.1103], ["O", 0.8646, 0.4632, 0.1519], ["O", 0.1303, 0.3443, 0.4195], ["O", 0.8838, 0.6607, 0.2342], ["O", 0.7708, 0.2315, 0.5789], ["O", 0.9455, 0.3244, 0.7481], ["O", 0.5065, 0.9095, 0.7859], ["O", 0.7513, 0.4734, 0.6168], ["P", 0.6058, 0.9188, 0.1749], ["O", 0.155, 0.3921, 0.1658], ["O", 0.0375, 0.0007, 0.4809], ["P", 0.4759, 0.1555, 0.8914], ["O", 0.0845, 0.7051, 0.3822], ["O", 0.7733, 0.0803, 0.4509], ["O", 0.1492, 0.5491, 0.529], ["Ti", 0.754, 0.5838, 0.1528], ["O", 0.8129, 0.881, 0.0043], ["O", 0.6963, 0.8836, 0.668], ["Ti", 0.9219, 0.088, 0.5291], ["O", 0.0349, 0.974, 0.9265]]}, "notes_on_the_results": {"known_limit": "Against 12 measured cases on GaN and SiC, ten of this method's conduction edges were within about 0.8 eV, as often high as low. MgO's was about 3 eV too low, and that of an oxide of Al and Ti 1.5 eV too high. So a change in the barrier for electrons between insulators was no better than predicting none. "}, "run_times": ["r²SCAN and HSE06 on the channel's crystal in our DFT code (8 atoms): 8 s on 16 vCPUs (Intel Xeon).", "melt, quench and vibrations of the glass with PET-MAD, 6 runs (109 atoms): 1,399 to 1,584 s each on 4 vCPUs (AMD EPYC, Intel Xeon).", "r²SCAN relaxation of the glass in our DFT code, 6 runs (109 atoms): 301 to 1,093 s each on 16 vCPUs (AMD EPYC, Intel Xeon).", "levels of the glass in our DFT code, once with HSE06 and twice with dielectric-dependent PBE0, 6 runs (109 atoms): 375 to 1,435 s each on 16 vCPUs (AMD EPYC, Intel Xeon).", "melt and quench of the insulator on the channel with PET-MAD, 10 runs (279 atoms): 791 to 1,833 s each on 16 vCPUs (AMD EPYC, Intel Xeon).", "r²SCAN relaxation of the stack in our DFT code, 10 runs (375 atoms): 263 to 806 s each on 16 vCPUs (AMD EPYC, Intel Xeon)."]}